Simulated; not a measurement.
{"formula": "ScGa(BO3)2", "space_group": "R-3", "property": "dielectric response", "method": {"name": "r²SCAN perturbation theory, at 0 K", "program": "dft", "known_error": "In our tests against measurements, in r²SCAN, electronic permittivities under 5, in transition metals' compounds, were typically 10% off (4 crystals), and static ones under 20 were 4% off (85, mostly measured at room temperature)."}, "notes": ["The indices and the reflectance, at normal incidence, hold well below the gap and above the vibrations, and the polarisability is by Clausius and Mossotti's relation. A single permittivity is a mean over directions, and the single index and the reflectance follow from the mean electronic permittivity. The principal indices are listed lowest first, and the birefringence is their spread.", "Tensors have x along a and y in the plane of a and b, and a Born tensor is that of the atom at its site's listed position, with a row for each direction of the field.", "The listed frequencies are harmonic, at Γ and transverse, with each degenerate set given once. Stability away from Γ wasn't calculated.", "The remaining notes are on the crystal's structure and ground state.", "The gap in r²SCAN is typically 20 to 30% too narrow, by our tests."], "structure": {"cell": {"a": 4.659, "c": 14.808}, "sites": [["Sc", "3a", 0, 0, 0], ["Ga", "3b", 0, 0, 0.5], ["B", "6c", 0, 0, 0.2442], ["O", "18f", 0.0129, 0.3018, 0.2461]], "relaxed_in": "r²SCAN", "starting_structure": "a calculated one, made by putting other elements into a structure from the Materials Project or the Crystallography Open Database and relaxing it with the learned potential PET-OMat"}, "values": {"static_permittivity": 11.7, "electronic_permittivity": 3.57, "ionic_permittivity": 8.11, "refractive_index": 1.89, "principal_refractive_indices": [1.833, 1.916, 1.916], "birefringence": 0.083, "reflectance_below_the_gap": 0.095, "electronic_polarisability_Å3_per_formula_unit": 10.2, "static_permittivity_tensor": [[11.8, 0, 0], [0, 11.8, 0], [0, 0, 11.4]], "electronic_permittivity_tensor": [[3.67, 0, 0], [0, 3.67, 0], [0, 0, 3.36]], "born_charges_e": [{"site": "Sc", "mean": 3.99, "tensor": [[3.95, 0.16, 0], [-0.16, 3.95, 0], [0, 0, 4.06]]}, {"site": "Ga", "mean": 3.5, "tensor": [[3.47, -0.01, 0], [0.01, 3.47, 0], [0, 0, 3.56]]}, {"site": "B", "mean": 2.29, "tensor": [[2.95, -0.1, 0], [0.1, 2.95, 0], [0, 0, 0.97]]}, {"site": "O", "mean": -2.01, "tensor": [[-2.08, 0.42, 0.49], [0.4, -2.36, 0.18], [0.44, 0.16, -1.59]]}], "infrared_active_frequencies_cm-1": [211, 236, 267, 333, 358, 415, 666, 708, 943, 1230], "permittivity_that_each_adds": [1.59, 2.04, 0.75, 0.01, 2.3, 0.37, 0.14, 0.26, 0.0, 0.64], "other_optical_frequencies_cm-1": [261, 356, 395, 500, 653, 750, 937, 1240], "highest_polar_longitudinal_frequency_cm-1": 1399}, "ground_state": {"method": "r²SCAN", "program": "dft", "energy_above_hull_meV_per_atom": 0, "magnetic_order": "none"}, "notes_on_the_results": {"notes": ["Of the 8.11 that the ions add to the mean permittivity, 2.30 comes from the vibration at 358 cm⁻¹ (kinetic energy 63% O, 20% Sc and 11% Ga), 2.04 from that at 236 cm⁻¹ (51% O, 31% Ga and 11% Sc) and 1.59 from that at 211 cm⁻¹ (40% O, 40% Sc and 18% Ga). The polar vibrations' mean frequency, weighted by what each adds and taken over inverse squares, is 279 cm⁻¹.", "The lowest optical vibration's kinetic energy is 40% O, 40% Sc and 18% Ga, and the highest one's 76% B and 24% O.", "The structure's symmetry forbids piezoelectricity."]}, "run_times": {"this_property": ["r²SCAN DFPT Γ-point phonons, permittivity and Born charges with their ground state (10 atoms, 100 k-points, further k-points of its own for the field's response): 14 s on 16 vCPUs (AMD EPYC)."]}}